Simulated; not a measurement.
{"formula": "Cs3Ag2PdCl9", "space_group": "P-3m1", "property": "electric field gradients and quadrupole couplings", "method": {"name": "r²SCAN+rVV10", "program": "dft", "known_error": "In our tests on 74 crystals, 83 quadrupole couplings of various elements lay typically 10% from the measured ones, and within 25% four times in five, though small ones can be far off."}, "notes": ["The gradients are for atoms at rest. Vzz is the tensor's principal value of largest size. A coupling is the size of eQVzz/h, for the isotope's tabulated quadrupole moment Q (Stone, IAEA, INDC(NDS)-0833, 2021). A site's number counts its element's sites in the structure's order.", "The remaining notes are on the crystal's structure and ground state.", "r²SCAN+rVV10 puts Cu's and Ag's filled d levels too high, so such a compound's gap is typically 1 to 2 eV too narrow, and can close."], "caution": "Some of these results are doubtful; see the notes after them.", "structure": {"cell": {"a": 7.19, "c": 8.762}, "sites": [["Cs", "1a", 0, 0, 0], ["Cs", "2d", "1/3", "2/3", 0.3253], ["Ag", "2d", "1/3", "2/3", 0.8276], ["Pd", "1b", 0, 0, 0.5], ["Cl", "3e", 0.5, 0, 0], ["Cl", "6i", 0.1592, 0.8408, 0.6574]], "relaxed_in": "r²SCAN+rVV10", "starting_structure": "a calculated one from the Alexandria database"}, "values": {"sites": {"Cs1": {"Vzz_1e21_V_per_m2": 1.49, "asymmetry": 0.0, "isotope": "133Cs", "quadrupole_coupling_size_MHz": 0.123, "highest_NQR_line_MHz": 0.026}, "Cs2": {"Vzz_1e21_V_per_m2": -1.04, "asymmetry": 0.0, "isotope": "133Cs", "quadrupole_coupling_size_MHz": 0.086, "highest_NQR_line_MHz": 0.018}, "Ag": {"Vzz_1e21_V_per_m2": 0.72, "asymmetry": 0.0}, "Pd": {"Vzz_1e21_V_per_m2": null}, "Cl1": {"Vzz_1e21_V_per_m2": 16.6, "asymmetry": 0.01, "Vzz_axis": "towards a neighbouring Ag", "isotope": "35Cl", "quadrupole_coupling_size_MHz": 32.8, "highest_NQR_line_MHz": 16.4}, "Cl2": {"Vzz_1e21_V_per_m2": 25.2, "asymmetry": 0.0, "Vzz_axis": "along its bonds to Ag and Pd", "isotope": "35Cl", "quadrupole_coupling_size_MHz": 49.8, "highest_NQR_line_MHz": 24.9}}}, "ground_state": {"method": "r²SCAN+rVV10", "program": "dft", "energy_above_hull_meV_per_atom": 4, "magnetic_order": "none"}, "notes_on_the_results": {"notes": ["In 10²¹ V/m², Vzz comes out as −0.15 (asymmetry 0.00) at Pd. That isn't given as a value, since it's what is left of large parts that cancel, on which our codes have disagreed.", "By Löwdin's projections, Cl1's p orbital along the axis of Vzz holds 1.70 electrons, and the two across it 1.89 each on average; Cl2's p orbital along the axis of Vzz holds 1.57 electrons, and the two across it 1.90 each on average. These counts move charge from anions to cations, so they compare only between sites with like neighbours, and to about 0.03 electron. In our tests such counts followed large changes of a gradient, but not always those of about 10%.", "At Cs1, Cs2 and Ag, a coarser mesh of k-points may change the gradient by up to a quarter, or by 0.04 × 10²¹ V/m² where it is small."]}, "run_times": {"this_property": ["r²SCAN+rVV10 single point with electric field gradients, 2 runs (15 atoms): 7 s (288 k-points) and 16 s (486 k-points) on 16 vCPUs.", "r²SCAN+rVV10 single point (15 atoms, 288 k-points): 22 s on 16 vCPUs (Intel Xeon).", "Together these used 12 vCPU-minutes."]}}